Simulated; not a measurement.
{"formula": "K2CaZnAs2", "space_group": "Ibam", "property": "electric field gradients and quadrupole couplings", "method": {"name": "r²SCAN+rVV10", "program": "dft", "known_error": "In our tests on 74 crystals, 83 quadrupole couplings of various elements lay typically 10% from the measured ones, and within 25% four times in five, though small ones can be far off."}, "notes": ["The gradients are for atoms at rest. Vzz is the tensor's principal value of largest size. A coupling is the size of eQVzz/h, for the isotope's tabulated quadrupole moment Q (Stone, IAEA, INDC(NDS)-0833, 2021).", "The remaining notes are on the crystal's structure and ground state.", "The gap in r²SCAN+rVV10 is typically 20 to 30% too narrow, by our tests."], "structure": {"cell": {"a": 6.68, "b": 14.918, "c": 6.745}, "sites": [["K", "8j", 0.2234, 0.3203, 0], ["Ca", "4a", 0, 0, 0.25], ["Zn", "4b", 0.5, 0, 0.25], ["As", "8j", 0.2197, 0.5933, 0]], "relaxed_in": "r²SCAN+rVV10", "starting_structure": "a calculated one from the Alexandria database"}, "values": {"sites": {"K": {"Vzz_1e21_V_per_m2": -1.95, "asymmetry": 0.36, "isotope": "39K", "quadrupole_coupling_size_MHz": 2.84, "highest_NQR_line_MHz": 1.45}, "Ca": {"Vzz_1e21_V_per_m2": 3.15, "asymmetry": 0.1, "isotope": "43Ca", "quadrupole_coupling_size_MHz": 3.1, "highest_NQR_line_MHz": 0.665}, "Zn": {"Vzz_1e21_V_per_m2": -1.26, "asymmetry": 0.72, "isotope": "67Zn", "quadrupole_coupling_size_MHz": 3.71, "highest_NQR_line_MHz": 1.03}, "As": {"Vzz_1e21_V_per_m2": -12.4, "asymmetry": 0.41, "Vzz_axis": "at 87° to its shortest bond (to Zn)", "isotope": "75As", "quadrupole_coupling_size_MHz": 92.9, "highest_NQR_line_MHz": 47.7}}}, "ground_state": {"method": "r²SCAN+rVV10", "program": "dft", "energy_above_hull_meV_per_atom": 37, "magnetic_order": "none"}, "notes_on_the_results": {"notes": ["By Löwdin's projections, As's p orbital along the axis of Vzz holds 1.60 electrons, and the two across it 1.50 each on average. These counts move charge from anions to cations, so they compare only between sites with like neighbours, and to about 0.03 electron. In our tests an imbalance of under 0.2 electron followed the gradient poorly."]}, "run_times": {"this_property": ["r²SCAN+rVV10 single point with electric field gradients (12 atoms, 120 k-points): 51 s on 4 vCPUs (Intel Xeon).", "r²SCAN+rVV10 single point (12 atoms, 120 k-points): 62 s on 4 vCPUs (Intel Xeon).", "Together these used 7.5 vCPU-minutes."]}}